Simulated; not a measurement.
{"formula": "Cs3NaRe6(CN)6S8", "space_group": "Pmna", "property": "effective masses", "method": {"name": "r²SCAN without spin–orbit coupling or phonons, as the bare bands' conductivity masses, averaged over each edge's carriers at 300 K", "program": "The DFT code and BoltzTraP2 26.3.1"}, "notes": ["A carrier's mass is the harmonic mean over directions.", "The distance to the next band is the least at one k-point, among the states within 0.1 eV of the edge.", "A density-of-states mass gives the effective density of states at 300 K, and can lie under the conductivity mass where a band isn't parabolic.", "Spin–orbit coupling on its heavy atoms can change the masses markedly.", "The remaining notes are on the crystal's structure and ground state.", "The gap in r²SCAN is typically 20 to 30% too narrow, by our tests.", "With spin–orbit coupling a gap in r²SCAN is usually too narrow, so it needn't be nearer the real one than the gap without."], "caution": "Some of these results are doubtful; see the notes after them.", "values": {"electron_mass_mₑ": 12, "electron_masses_by_direction_mₑ": {"along b": 8.3, "along c": 13, "along a": 21}, "electron_density_of_states_mass_mₑ": 6.2, "effective_density_of_conduction_states_at_300_K_per_cm3": 3.9e+20, "conduction_bottom_at": "Γ", "distance_to_the_next_conduction_band_eV": 0.0, "hole_mass_mₑ": 26, "hole_masses_by_direction_mₑ": {"along b": 17, "along c": 33, "along a": 37}, "hole_density_of_states_mass_mₑ": 12, "effective_density_of_valence_states_at_300_K_per_cm3": 1.1e+21, "valence_top_at": "Γ", "distance_to_the_next_valence_band_eV": 0.0}, "structure": {"cell": {"a": 11.295, "b": 8.891, "c": 13.512}, "sites": [["Cs", "2a", 0, 0, 0], ["Cs", "4g", 0.25, 0.4286, 0.25], ["Na", "2d", 0, 0.5, 0], ["Re", "4h", 0, 0.0759, 0.373], ["Re", "8i", 0.1153, 0.1362, 0.5348], ["C", "4h", 0, 0.1851, 0.2348], ["C", "8i", 0.2444, 0.2823, 0.9336], ["N", "4h", 0, 0.2611, 0.1643], ["N", "8i", 0.1607, 0.3569, 0.9228], ["S", "4h", 0, 0.1837, 0.6827], ["S", "4h", 0, 0.3224, 0.4478], ["S", "8i", 0.2127, 0.0686, 0.3818]], "relaxed_in": "r²SCAN", "starting_structure": "a calculated one from the Open Quantum Materials Database"}, "ground_state": {"method": "r²SCAN", "program": "dft", "energy_above_hull_meV_per_atom": 22, "magnetic_order": "none"}, "notes_on_the_results": {"notes": ["A check of the slopes at some points suggests that the interpolation makes the electrons about 7% too light.", "A check of the slopes at some points suggests that the interpolation makes the holes about 11% too heavy.", "The remaining notes are on the crystal's structure and ground state.", "The ground state's band edges weren't searched for again with spin–orbit coupling, so its gap with that may be too wide."], "on_the_method": {"known_error": "We have no test on bands as narrow as its electrons' and holes', whose masses depend strongly on the functional, and whose real carriers often hop as small polarons."}}, "run_times": {"this_property": ["r²SCAN single point with band energies, 6 runs (60 atoms, 8 k-points): from 14 s (bands at 1 k-point) to 5.6 min (bands at 320 k-points) on 16 vCPUs (AMD EPYC), summing to 13 min.", "BoltzTraP2, band interpolation and Boltzmann transport (60 atoms, 14 bands, 76 irreducible k-points): 3 s on 4 vCPUs (Intel Xeon).", "Together these used 3.5 vCPU-hours."]}}